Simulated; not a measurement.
{"formula": "SmRe2", "space_group": "P6_3/mmc", "property": "relaxed structure and formation energy", "method": {"name": "r²SCAN", "program": "our DFT code", "known_error": "On compounds of trivalent lanthanides with 4f in the core in our tests, it missed measured volumes by 1.5% and five formation enthalpies by 0.1 eV per atom on average. Its competing phases and elements may have used one too. Put on one zero, their energies agreed within 0.13 meV per atom in nine of ten, but about one magnetic run in fifty ended in another state."}, "notes": ["A learned potential took the relaxation's first steps, and DFT finished it. No distortion of lower symmetry was looked for, except any that an order of spins or orbitals brings, so the crystal may be unstable against one.", "The values with spin–orbit coupling rest on a further run, with no atom moved. All the others leave it out. In our tests on six compounds, our DFT code and VASP differed by 0.01 eV per atom on average in the coupling's effect on the formation energy. The coupling's change in the states at the Fermi level is from a coarse mesh of k-points, which in our tests left it up to 0.06 per eV per atom off.", "The hull is built from a list of measured and predicted phases of these elements, in the same method. Most of those were relaxed by a learned potential and then loosely by DFT, which in a few left the potential's cell as it was.", "The states at the Fermi level are averaged over about 0.1 eV.", "A label such as Re1 counts that element's sites, in the structure's order.", "Our list of phases has no other structure of this formula, so none was compared.", "Sm is calculated as trivalent, with its 4f electrons held in the core, so their moment and levels are left out. Its PAW file is pslibrary's, regenerated with an added f projector that was set by agreement with VASP.", "Its values with spin–orbit coupling are our DFT code's without it, plus the changes that VASP finds in r²SCAN, since our DFT code can't add it with our PAW files that hold 4f electrons in the core."], "values": {"formation_energy_eV_per_atom": -0.095, "energy_above_hull_meV_per_atom": 0, "band_gap_eV": 0.0, "states_at_fermi_level_per_eV_per_atom": 0.78, "unenhanced_sommerfeld_coefficient_mJ_per_K2_per_mol_of_atoms": 1.83, "density_g_per_cm3": 15.19, "volume_Å3_per_atom": 19.05, "magnetic_order_without_4f_moments": "none", "formation_energy_with_spin_orbit_eV_per_atom": -0.112, "band_gap_with_spin_orbit_eV": 0.0, "states_at_fermi_level_with_spin_orbit_per_eV_per_atom": 0.81, "dimensions_of_bonding": 3, "is_polar": false, "nearest_neighbours_Å": {"Re–Re": 2.67, "Sm–Re": 3.17}, "neighbours": {"Sm": "12 Re (3 at 3.17 and 9 at 3.20 Å) and 4 Sm (3 at 3.33 and 1 at 3.34 Å)", "Re1": "6 Re at 2.74 Å and 6 Sm at 3.20 Å [icosahedron]", "Re2": "6 Re (2 at 2.67, 2 at 2.74 and 2 at 2.78 Å) and 6 Sm (2 at 3.17 and 4 at 3.20 Å) [icosahedron]"}, "lowest_mixture_of_other_formulas": [{"formula": "Re", "share_of_atoms": 0.667}, {"formula": "Sm", "share_of_atoms": 0.333}], "energy_above_that_mixture_meV_per_atom": -95}, "structure": {"cell": {"a": 5.454, "c": 8.874}, "sites": [["Sm", "4f", "1/3", "2/3", 0.0619], ["Re", "2a", 0, 0, 0], ["Re", "6h", 0.8299, 0.6598, 0.25]], "relaxed_in": "r²SCAN", "before_relaxation": {"source": "a calculated one from the Materials Project", "space_group": "P6_3/mmc", "cell": {"a": 5.453, "c": 8.926}, "sites": [["Sm", "4f", "1/3", "2/3", 0.0623], ["Re", "2a", 0, 0, 0], ["Re", "6h", 0.8299, 0.6598, 0.25]]}}, "notes_on_the_results": {"notes": ["The formation energy is relative to rhombohedral Sm (with weak antiferromagnetic 5d moments in r²SCAN; another order or stacking of that metal may lie slightly lower) and hcp Re.", "The relaxed crystal is itself among the listed phases, one from the Materials Project, and the Materials Project or the COD lists a sample in its space group.", "Formation energies here have false steps from one lanthanide to the next. The energy above the hull mostly cancels these steps. These calculations overstate the lanthanides' contraction. In our r²SCAN tests against measured cells, insulators' volumes were typically 2% too large with Pr or Nd and 1 to 2% too small with Dy to Tm, against 0.5% too large with Y, La or Lu.", "No lower state came from starting with parallel or opposed spins.", "In r²SCAN the crystal came out without moments, but a metal with much Sm can have a lower state with weak 5d moments, as the element has. Its formation energy, and any height above the hull, would then be slightly too high."]}, "run_times": {"relaxation_and_ground_state": ["The learned potential PET-OMat, first guess at the structure, which DFT may not use (12 atoms): 7 s on 4 vCPUs (AMD EPYC).", "Our DFT code, r²SCAN single point, 9 runs (12 atoms): from 10 s (196 k-points, light settings) to 38 s (196 k-points, spin-polarised, light settings) on 4 vCPUs (AMD EPYC), summing to 2.8 min.", "Our DFT code, r²SCAN single point, 3 runs (spin-polarised, light settings): from 23 s (12 atoms, 196 k-points) to 38 s (24 atoms, 96 k-points) on 16 vCPUs (AMD EPYC), summing to 88 s.", "Our DFT code, r²SCAN relaxation, 2 runs (12 atoms): 9 s (245 k-points, 5 steps) and 12 s (486 k-points, 4 steps) on 16 vCPUs (AMD EPYC).", "Our DFT code, r²SCAN single point with band energies (12 atoms, 245 k-points, bands at 95 k-points): 9 s on 16 vCPUs (AMD EPYC)."]}}